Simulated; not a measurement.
{"formula": "Tl2SrUF8", "space_group": "Pmmm", "property": "magnetic ground state among collinear orders", "method": {"name": "r²SCAN+U (U = 1 eV on uranium)", "program": "dft", "known_error": "On oxides and halides of Ce and uranium we have tested it on only two measured magnets, which are too few to give its error."}, "notes": ["The moments are spins alone, and a site's is that within a sphere whose radius is about 0.4 of its atom's shortest bond.", "The values with spin–orbit coupling rest on a further run, with no atom moved and the spins started along c. All the others leave it out. A small change in an actinide's spin doesn't show that the coupling matters little.", "The moments on uranium are the spins alone, without the orbital moment, which opposes the spin and is usually as large or larger. The real moments on uranium, and their order, may be quite different, or they may vanish.", "In our tests on UO₂, CeO₂ and CeF₃, the gap in r²SCAN+U was about 1 to 3 eV too narrow (against the measured gaps in Chen and Kaltsoyannis, J. Phys. Chem. C 126, 11426, 2022; Lukens et al., Chemical Science, 2023; and Itoh et al., Journal of Luminescence, 2009).", "With spin–orbit coupling a gap in r²SCAN+U is usually too narrow, so it needn't be nearer the real one than the gap without."], "caution": "Some of these results are doubtful; see the notes after them.", "values": {"magnetic_order": "antiferromagnetic", "kind_of_order_is_decided_in_this_method": false, "net_moment_μB_per_formula_unit": 0.0, "site_moments_μB": {"U": [1.68, -1.68]}, "with_spin_orbit": {"sizes_of_spin_moments_μB": {"U": 1.6}}, "without_it_on_the_same_k_points": {"sizes_of_spin_moments_μB": {"U": 1.68}}, "list_of_orders": [{"order": "the ground state's order (spins opposed in all of the U–U pairs at 4.05 Å, none at 6.62 Å and none at 8.11 Å)", "energy_meV_per_magnetic_atom": -0.3}, {"order": "spins opposed in all of the U–U pairs at 4.05 Å, none at 6.62 Å and all at 8.11 Å", "energy_meV_per_magnetic_atom": -0.3}, {"order": "spins opposed in all of the U–U pairs at 4.05 Å, all at 6.62 Å and all at 8.11 Å", "energy_meV_per_magnetic_atom": -0.2}, {"order": "spins opposed in all of the U–U pairs at 4.05 Å, all at 6.62 Å and none at 8.11 Å", "energy_meV_per_magnetic_atom": -0.1}, {"order": "parallel spins", "energy_meV_per_magnetic_atom": 0}]}, "structure": {"cell": {"a": 4.049, "b": 6.616, "c": 8.106}, "sites": [["Tl", "2q", 0, 0, 0.2374], ["Sr", "1f", 0.5, 0.5, 0], ["U", "1h", 0.5, 0.5, 0.5], ["F", "2m", 0, 0.2811, 0], ["F", "2n", 0, 0.3139, 0.5], ["F", "4v", 0.5, 0.3004, 0.2782]], "relaxed_in": "r²SCAN+U (U = 1 eV on uranium)", "starting_structure": "a calculated one from the Alexandria database"}, "ground_state": {"method": "r²SCAN+U", "program": "dft", "energy_above_hull_meV_per_atom": 32}, "notes_on_the_results": {"notes": ["By their coarse meshes of k-points, the list's energies can be several meV off.", "The lowest orders that were compared lie within 1 meV per magnetic atom of each other, so in this method the crystal would order only below about 10 K, if at all, unless other pairs of spins couple more strongly.", "The magnetic order is undecided, since the lowest states are too close to rank with confidence. One of them has a net moment of 2.0 μB per formula unit, and the values are for another. Spins are opposed in all of the U–U pairs at 4.05 Å. The spins form alternating (100) layers, 4.0 Å apart.", "This is the lowest state found from nine collinear starts. The list's distances and energies, per U, are from rougher runs with fewer k-points, on the structure relaxed from parallel spins. With the full k-points, and relaxed only where that promised a gain, this state lies 0.3 meV per U below parallel spins. Relaxing this order promised next to no gain, so its structure is the one to which the parallel start relaxed. The gap depends on the order: in r²SCAN+U and on the same k-points, another state, with a net moment of 2.0 μB per formula unit, has a gap that is 0.19 eV narrower. The list leaves out further states, from 0.0 up.", "The electrons with a U may settle in several states, and this is the lowest that a search found in this cell."]}}